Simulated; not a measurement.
{"formula": "La5Y7", "space_group": "C2/m", "property": "plasma frequency and Fermi velocity", "method": {"name": "r²SCAN", "program": "The DFT code and BoltzTraP2 26.3.1", "known_error": "In our tests on 28 metals, its plasma frequencies missed the measured ones by 13% in the median and were mostly too high, most of all in the magnets Fe and FeSn, at 1.7 and 2.6 times the measured."}, "notes": ["BoltzTraP2 interpolated the bands from 396 irreducible k-points. The sums over the Fermi surface are at 300 K, without spin–orbit coupling. The plasma frequency is Drude's, unscreened. All electrons are taken to have one mean free path λ, which isn't calculated. Correlations that make electrons heavier are left out.", "These are the figures of the magnetic order that is given, and can change much with that order.", "The remaining notes are on the crystal's structure and ground state.", "r²SCAN can give a metal moments that are too large, or that the real one lacks, and can choose the wrong order."], "values": {"plasma_frequency_eV": 2.23, "rms_fermi_velocity_1e5_m_per_s": 2.51, "resistivity_times_mean_free_path_1e-16_ohm_m2": 26.4, "lowest_plasma_frequency_eV": 2.0, "highest_plasma_frequency_eV": 2.6, "resistivity_times_mean_free_path_along_best_axis_1e-16_ohm_m2": 19.7, "resistivity_times_mean_free_path_along_worst_axis_1e-16_ohm_m2": 32.6}, "structure": {"cell": {"a": 19.257, "b": 3.707, "c": 13.507, "beta": 118.34}, "sites": [["La", "2a", 0, 0, 0], ["La", "4i", 0.1649, 0, 0.4963], ["La", "4i", 0.3058, 0, 0.2506], ["Y", "2d", 0, 0.5, 0.5], ["Y", "4i", 0.0263, 0, 0.7505], ["Y", "4i", 0.3341, 0, 0.0038], ["Y", "4i", 0.3628, 0, 0.7526]], "relaxed_in": "r²SCAN", "starting_structure": "a calculated one from the Alexandria database"}, "ground_state": {"method": "r²SCAN", "program": "dft", "energy_above_hull_meV_per_atom": 13, "magnetic_order": "antiferromagnetic"}, "notes_on_the_results": {"notes": ["The plasma frequency is 2.60 eV along b, 2.02 at 11° from c and 2.00 at 11° from the normal to the bc plane, with a root mean square of 2.23. On their own k-mesh, these sums have 1.06 states per eV and atom at the Fermi level.", "The resistivity times λ is 19.7 × 10⁻¹⁶ Ω m² along b, 30.9 at 2° from c and 32.6 at 2° from the normal to the bc plane, with a harmonic mean of 26.4."]}, "run_times": {"this_property": ["r²SCAN single point with band energies, 5 runs (12 atoms, 240 k-points, spin-polarised): from 3.9 min (bands at 64 k-points) to 5.9 min (bands at 396 k-points) on 16 vCPUs (AMD EPYC), summing to 24 min.", "BoltzTraP2, band interpolation and Boltzmann transport, 3 runs (12 atoms, 22 bands): from 4 s (396 irreducible k-points) to 5 s (137 irreducible k-points) on 4 vCPUs (AMD EPYC), summing to 14 s.", "Together these used 6.5 vCPU-hours."]}}